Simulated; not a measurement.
{"formula": "Sr3MgSi2O8", "space_group": "P-3m1", "property": "Bader charges", "method": {"name": "r²SCAN, with Bader's analysis of the density", "program": "our DFT code", "known_error": "In our tests on over 100 crystals, our DFT code's and VASP's mean charges of an element differed by 0.01 e in the median, and by about 0.3 e at most, in perchlorates, where our DFT code's match a calculation with all the electrons."}, "notes": ["Sites are numbered by element in the order of the structure's list, and are given only where an element's atoms differ by 0.05 e or more.", "A Bader charge is not an oxidation state: in a salt it's usually smaller, and in an alloy it also counts how the atoms share the space.", "Our own script averages the atoms' charges, and gives any maximum of the density on a bond between two like atoms of a non-metal or metalloid to those atoms.", "The remaining notes are on the crystal's structure and ground state.", "The gap in r²SCAN is typically 20 to 30% too narrow, by our tests."], "values": {"mean_charges_e": {"Sr": 1.64, "Mg": 1.77, "Si": 3.3, "O": -1.66}, "charges_of_unlike_sites_e": {"Sr1": 1.68, "Sr2": 1.61}, "mean_basin_volumes_Å3": {"Sr": 16.2, "Mg": 4.5, "Si": 2.7, "O": 14.9}}, "structure": {"cell": {"a": 5.449, "c": 6.925}, "sites": [["Sr", "1a", 0, 0, 0], ["Sr", "2d", "1/3", "2/3", 0.3419], ["Mg", "1b", 0, 0, 0.5], ["Si", "2d", "1/3", "2/3", 0.7775], ["O", "2d", "1/3", "2/3", 0.0075], ["O", "6i", 0.1733, 0.8267, 0.6841]], "relaxed_in": "r²SCAN", "starting_structure": "a calculated one from the Alexandria database"}, "ground_state": {"method": "r²SCAN", "program": "our DFT code", "energy_above_hull_meV_per_atom": 6, "magnetic_order": "none"}, "notes_on_the_results": {"notes": ["The remaining notes are on the crystal's structure and ground state.", "The crystal lies 6 meV per atom above another structure of this formula, one from the Materials Project in space group C2/c."]}, "run_times": {"this_property": ["Our DFT code, r²SCAN single point with Bader charges (14 atoms, 288 k-points): 17 s on 4 vCPUs (AMD EPYC)."]}}